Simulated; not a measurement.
{"formula": "SrCoIn5", "space_group": "P4/mmm", "property": "plasma frequency and Fermi velocity", "method": {"name": "r²SCAN", "program": "The DFT code and BoltzTraP2 26.3.1", "known_error": "In our tests on 28 metals, its plasma frequencies missed the measured ones by 13% in the median and were mostly too high, most of all in the magnets Fe and FeSn, at 1.7 and 2.6 times the measured."}, "notes": ["BoltzTraP2 interpolated the bands from 1034 irreducible k-points. The sums over the Fermi surface are at 300 K, without spin–orbit coupling. The plasma frequency is Drude's, unscreened. All electrons are taken to have one mean free path λ, which isn't calculated. Correlations that make electrons heavier are left out.", "These are the figures of the magnetic order that is given, and can change much with that order.", "The remaining notes are on the crystal's structure and ground state.", "r²SCAN puts the magnetic metals Cr, Fe and Co too low in energy beside many of their compounds, so one that has been made can seem unstable, most of all where that element is among its competing phases."], "caution": "The crystal's structure or ground state is in some doubt; see the notes after the results.", "structure": {"cell": {"a": 4.667, "c": 7.676}, "sites": [["Sr", "1a", 0, 0, 0], ["Co", "1b", 0, 0, 0.5], ["In", "1c", 0.5, 0.5, 0], ["In", "4i", 0, 0.5, 0.3118]], "relaxed_in": "r²SCAN", "starting_structure": "a calculated one from the Alexandria database"}, "values": {"plasma_frequency_eV": 3.14, "rms_fermi_velocity_1e5_m_per_s": 5.04, "resistivity_times_mean_free_path_1e-16_ohm_m2": 26.8, "lowest_plasma_frequency_eV": 3.12, "highest_plasma_frequency_eV": 3.15, "resistivity_times_mean_free_path_along_best_axis_1e-16_ohm_m2": 26.3, "resistivity_times_mean_free_path_along_worst_axis_1e-16_ohm_m2": 27.9}, "ground_state": {"method": "r²SCAN", "program": "dft", "energy_above_hull_meV_per_atom": 89, "magnetic_order": "antiferromagnetic"}, "notes_on_the_results": {"notes": ["The plasma frequency is 3.15 eV in the ab plane and 3.12 along c, with a root mean square of 3.14. On their own k-mesh, these sums have 0.35 states per eV and atom at the Fermi level.", "The resistivity times λ is 26.3 × 10⁻¹⁶ Ω m² in the ab plane and 27.9 along c, with a harmonic mean of 26.8.", "The remaining notes are on the crystal's structure and ground state.", "Only some starts reach its moments, and DFT often gives such a metal moments that the real one lacks, so this one's may not be real."]}, "run_times": {"this_property": ["r²SCAN single point with band energies, 10 runs (14 atoms, 256 k-points, spin-polarised): from 19 s (bands at 30 k-points) to 87 s (bands at 320 k-points) on 16 vCPUs, summing to 9.2 min.", "BoltzTraP2, band interpolation and Boltzmann transport, 5 runs (14 atoms): from 5 s (14 bands, 30 irreducible k-points) to 17 s (16 bands, 1,034 irreducible k-points) on 4 vCPUs (AMD EPYC), summing to 40 s.", "Together these used 2.5 vCPU-hours."]}}